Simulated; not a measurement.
{"formula": "SrLa2O4", "space_group": "Fd-3m", "property": "Seebeck coefficient against doping and temperature", "of": {"carriers": "electrons"}, "method": {"name": "Boltzmann equation at a constant relaxation time, on r²SCAN's bands with spin–orbit coupling", "program": "The DFT code and BoltzTraP2 26.3.1", "known_error": "In our only tests with gaps over 1 eV in r²SCAN, on three oxides and TiCoSb, whose gaps reach 2.2 eV, it fell short of all 14 measured coefficients, typically by a third."}, "notes": ["BoltzTraP2 interpolated the bands from 39 k-points that symmetry leaves distinct, and misses further points near the edges by about 3 meV.", "Each mass is that of one parabolic band with as many electrons and the same conductivity or Seebeck coefficient.", "While one sign of carrier conducts, the coefficient depends on how the relaxation time changes with energy, and not on its length. The second set of values has scattering in proportion to the density of states, which in doped crystals missed measurements by more, nearly always falling short, and sometimes had the wrong sign.", "Doping only moves the Fermi level in the static crystal's bands, which is crude at 10²¹ per cm³. Phonon drag and polarons are left out, and whether the crystal can be so doped or so heated isn't calculated.", "The remaining notes are on the crystal's structure and ground state.", "The gap in r²SCAN is typically 20 to 30% too narrow, by our tests."], "caution": "The crystal's structure or ground state is in some doubt; see the notes after the results.", "structure": {"origin_choice": 2, "cell": {"a": 10.321}, "sites": [["Sr", "8a", 0.125, 0.125, 0.125], ["La", "16d", 0.5, 0.5, 0.5], ["O", "32e", 0.264, 0.264, 0.264]], "relaxed_in": "r²SCAN", "starting_structure": "a calculated one from the Materials Project"}, "values": {"net_doping_per_cm3": [1e+18, 1e+19, 1e+20, 1e+21], "seebeck_coefficient_microvolt_per_K": {"300 K": [-413, -224, -106, -47], "600 K": [-556, -362, -200, -89], "900 K": [-648, -452, -269, -123]}, "seebeck_coefficient_with_scattering_by_density_of_states_microvolt_per_K": {"300 K": [-350, -163, -11, -23], "600 K": [-446, -251, -80, -38], "900 K": [-520, -324, -143, -51]}, "conductivity_over_relaxation_time_1e18_per_ohm_m_s": {"300 K": [0.053, 0.52, 4.6, 32], "600 K": [0.045, 0.44, 4.0, 31], "900 K": [0.038, 0.38, 3.6, 30]}, "fermi_level_above_the_conduction_band_bottom_eV": {"300 K": [-0.06, 0.01, 0.12, 0.32], "600 K": [-0.18, -0.06, 0.08, 0.31], "900 K": [-0.35, -0.17, 0.02, 0.28]}, "conductivity_mass_in_electron_masses": {"300 K": [0.53, 0.54, 0.62, 0.87], "600 K": [0.63, 0.63, 0.7, 0.9], "900 K": [0.74, 0.74, 0.78, 0.94]}, "seebeck_mass_in_electron_masses": {"300 K": [0.53, 0.55, 0.83, 1.6], "600 K": [0.81, 0.83, 1.0, 1.6], "900 K": [1.1, 1.1, 1.2, 1.6]}, "highest_power_factor_over_relaxation_time_1e10_W_per_m_K2_s": {"300 K": 7.8, "600 K": 25, "900 K": 45}, "doping_at_that_power_factor_per_cm3": {"300 K": 5e+20, "600 K": 7e+20, "900 K": 9e+20}, "seebeck_coefficient_at_that_power_factor_microvolt_per_K": {"300 K": -67, "600 K": -104, "900 K": -130}, "with_a_coefficient_of_at_least_100_microvolt_per_K": {"highest_power_factor_over_relaxation_time_1e10_W_per_m_K2_s": {"300 K": 5.8}, "doping_at_that_power_factor_per_cm3": {"300 K": 1e+20}, "seebeck_coefficient_at_that_power_factor_microvolt_per_K": {"300 K": -101}}, "gap_of_these_bands_eV": 4.23}, "ground_state": {"method": "r²SCAN", "program": "dft", "energy_above_hull_meV_per_atom": 72, "magnetic_order": "none"}, "notes_on_the_results": {"notes": ["The bands have a gap of 4.23 eV, against a gap of 4.25 eV without spin–orbit coupling. r²SCAN puts empty f bands too low and filled ones too high, so these results would be unreliable if the narrow f bands of La lay near a band edge, which this calculation doesn't tell.", "Within 0.3 eV of their bottom, the conduction bands have minima at Γ (one valley) and at Γ (one valley, shared by 2 bands, 0.14 eV higher).", "The highest power factor is sought among the dopings of 10¹⁷ to 10²¹ per cm³ that give the coefficient the carriers' own sign, and leave the Fermi level within 0.5 eV of the gap. At 300 K its coefficient is under 100 μV/K in size, so the carriers' own conduction of heat would leave a poor thermoelectric.", "The remaining notes are on the crystal's structure and ground state.", "Another structure of this formula, one from the Materials Project in space group Pnma, lies 30 meV per atom below the crystal."]}, "run_times": {"this_property": ["r²SCAN+SOC single point with band energies, 3 runs (14 atoms, 4×4×4 k-mesh): from 12 s (bands at 10 k-points) to 19 s (bands at 47 k-points) on 16 vCPUs (AMD EPYC), summing to 43 s.", "BoltzTraP2, band interpolation and Boltzmann transport (14 atoms, 21 bands, 39 irreducible k-points): 6 s on 4 vCPUs (Intel Xeon).", "BoltzTraP2, band interpolation and search for valleys (14 atoms, 21 bands, 39 irreducible k-points): 2 s on 4 vCPUs (Intel Xeon).", "Together these used 12 vCPU-minutes."]}}